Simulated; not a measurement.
{"formula": "Ca2RuO4", "space_group": "I4/mmm", "property": "magnetic ordering temperature, exchange couplings and magnons", "method": {"name": "r²SCAN linear response, with a classical Monte Carlo", "program": "The DFT code and UppASD 6.0.2"}, "notes": ["These values belong to the calculated collinear order, which may well not be the real one, and another order would have others.", "The spins are turned slightly, with all the electrons free to relax, and the energy is mapped on E = −Σ J e·e over pairs of unit vectors, so a positive J favours parallel spins.", "The model leaves out anisotropy, which can hold a collinear order against a small gain.", "The Curie–Weiss temperature is much rougher than an ordering temperature, and can have the wrong sign where couplings compete.", "A coupling's neighbours are the number of such pairs that an atom of its first site has, on average.", "An element's sites are numbered as they come in the structure.", "The remaining notes are on the crystal's structure and ground state.", "Without a U, r²SCAN can turn an insulating oxide or halide with moments into a metal.", "r²SCAN can give a metal moments that are too large, or that the real one lacks, and can choose the wrong order."], "caution": "Some of these results are doubtful; see the notes after them.", "values": {"curie_temperature_K": null, "mean_field_temperature_K": null, "curie_weiss_temperature_K": 305, "model_keeps_the_order": false, "magnon_bandwidth_meV": null, "mean_spins_with_what_they_induce_μB": {"Ru": 2.0}, "chief_couplings": [{"pair": "Ru–Ru", "distance_Å": 3.83, "neighbours": 4, "J_meV": 43.3}, {"pair": "Ru–Ru", "distance_Å": 5.42, "neighbours": 4, "J_meV": -7.7}, {"pair": "Ru–Ru", "distance_Å": 6.58, "neighbours": 8, "J_meV": 0.35}, {"pair": "Ru–Ru", "distance_Å": 7.66, "neighbours": 4, "J_meV": -24.4}, {"pair": "Ru–Ru", "distance_Å": 8.57, "neighbours": 8, "J_meV": 3.5}]}, "structure": {"cell": {"a": 3.832, "c": 12}, "sites": [["Ca", "4e", 0, 0, 0.3527], ["Ru", "2a", 0, 0, 0], ["O", "4c", 0, 0.5, 0], ["O", "4e", 0, 0, 0.1688]], "relaxed_in": "r²SCAN", "starting_structure": "a calculated one from the Open Quantum Materials Database"}, "ground_state": {"method": "r²SCAN", "program": "dft", "energy_above_hull_meV_per_atom": 75, "magnetic_order": "ferromagnetic", "kind_of_order_is_decided_in_this_method": false}, "notes_on_the_results": {"notes": ["An oxide or a halide without a gap is often a false metal, whose couplings can be far from the real crystal's.", "In this calculation it is a metal. The moment on O1 (0.22 μB) counts as induced, and not as a spin. Induced moments are by Hirshfeld's partitioning.", "All of one atom's couplings add up to: Ru +78.8 meV. The model fades them out between 12 and 24 Å, and each sum is of the faded ones, though the chief couplings are given whole.", "Cooled in UppASD, the model ends in a spiral with a period of about 14 Å, 19 meV per spin below this order. That gain is 32.8% of the cooled state's energy. In that state the Ru–Ru pairs at 3.83 Å that are parallel in this order have a mean cosine of +0.38, and the Ru–Ru pairs at 7.66 Å that are parallel in this order have a mean cosine of −0.71.", "In a classical Monte Carlo (UppASD) the cooled state orders at 149 K, against 444 K in mean field. Since that state isn't the collinear order that was calculated, neither of its temperatures is given as a value. Couplings from small turns may not hold so far from the calculated order, so they suggest only that turning some spins would lower it.", "The response is on a k-mesh of 1,125 points, with a smearing of 0.1 eV.", "A metal's distant couplings converge slowly. In our test on 142 metals of up to 16 atoms, by the force theorem, a k-mesh 1.5 times as fine, with the couplings faded out by 36 Å, changed the mean-field temperature by a median 1%. It changed those stiffnesses and magnon speeds that we would give as values by a median 3%, and one in ten by over 14%, and it reversed the order's stability against small turns in 9 of the metals.", "The remaining notes are on the crystal's structure and ground state.", "Another structure of this formula, a measured one (COD 1526044) in space group Pbca, lies 55 meV per atom below the crystal.", "The magnetic order is undecided, since the lowest states are too close to rank with confidence.", "The Ru ions lie on a symmetry axis and, by a rough count from the net moment, may have their d level partly filled, and no run started from a Jahn–Teller distortion that alternates from ion to ion. So r²SCAN could have missed a gap that needs such a distortion, or an order of the orbitals or charges.", "The ground state leaves out spin–orbit coupling, which is strong on Ru, and can change or remove the moments, and with them the order and any gap."]}, "run_times": {"this_property": ["r²SCAN single point (7 atoms, 147 k-points, spin-polarised, light settings): 8 s on 4 vCPUs (AMD EPYC).", "r²SCAN single point with exchange couplings (7 atoms, 1,125 k-points, spin-polarised): 3.9 min on 4 vCPUs (Intel Xeon).", "UppASD, classical Heisenberg Monte Carlo temperature scan with the model's ground state (1 spin and 330 couplings per cell, supercells of some thousands of spins): 7.6 min on 2 vCPUs (AMD EPYC).", "Together these used 31 vCPU-minutes."]}}